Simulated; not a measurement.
{"formula": "Sr2Au4Sn3Bi", "space_group": "P-4m2", "property": "optical response and colour of a metal", "method": {"name": "r²SCAN", "program": "dft", "known_error": "In our tests on 21 metals, its reflectance near 633 nm missed the measured one by 4 percentage points in the median, but by 19 to 28 in copper, TiN and AuAl₂, and in an earlier test by 38 in VN."}, "notes": ["The spectrum is that of independent particles, without local fields or spin–orbit coupling. The free electrons' damping isn't calculated, but taken as 0.1 eV. The transitions between bands are smeared by 0.1 eV, and their lifetimes, which would smooth peaks and dips, are left out.", "A reflectance is a flat surface's at normal incidence, and the colour is that of its mirror reflection in daylight. They and ε are means over polarisations. The film is free-standing and has that mean ε, and the sunlight is AM1.5G. The sphere is far smaller than the wavelength, and a value for a range is a mean over photon energy.", "r²SCAN puts the filled d bands of Au too high, so any transitions from them begin too low, in a true metal by some tenths of an eV.", "The lowest plasmon is taken as the first energy at which ε₁ rises through zero with an ε₂ under 2, or under 5 if that zero is sharp. The strongest peak of energy loss can lie far higher. Over 8 eV ε₁ often grazes zero, so the plasmon can be many eV wide, and another zero could have counted. Its energy hasn't been tested against measurement."], "values": {"unscreened_plasma_energy_of_free_electrons_eV": 4.33, "least_unscreened_plasma_energy_over_polarisations_eV": 3.61, "polarisation_of_plasmon_and_onset": "across c", "lowest_plasmon_eV": 11.59, "interband_onset_eV": null, "reflectance_percent": {"450 nm": 49, "550 nm": 53, "633 nm": 54, "650 nm": 55}, "permittivity_at_633_nm": {"ε1": -5.0, "ε2": 15}, "interband_ε2": {"0.5 eV": 83, "0.75 eV": 54, "1 eV": 26, "1.25 eV": 20, "1.5 eV": 17, "2 eV": 14, "3 eV": 12, "5 eV": 6.0}, "plasmonic_quality_−ε1/ε2_at_633_nm": 0.34, "colour_CIELAB": {"L*": 78, "a*": 0, "b*": 4, "C*": 4}, "sunlight_absorbed_by_an_opaque_piece_percent": 38, "daylight_through_a_10_nm_film_percent": 33, "width_of_hyperbolic_range_eV": 0.0, "absorption_of_a_small_sphere_in_water_um2_per_um3": {"400 to 700 nm": 20, "700 to 1350 nm": 6.7}, "mean_interband_ε2_from_800_to_2500_nm": 36}, "structure": {"cell": {"a": 4.764, "c": 11.439}, "sites": [["Sr", "2g", 0, 0.5, 0.2344], ["Au", "1a", 0, 0, 0], ["Au", "1b", 0.5, 0.5, 0], ["Au", "2g", 0, 0.5, 0.6451], ["Sn", "1c", 0.5, 0.5, 0.5], ["Sn", "2g", 0, 0.5, 0.8768], ["Bi", "1d", 0, 0, 0.5]], "relaxed_in": "r²SCAN", "starting_structure": "a calculated one from the Alexandria database"}, "ground_state": {"method": "r²SCAN", "program": "dft", "energy_above_hull_meV_per_atom": 14, "magnetic_order": "none"}, "notes_on_the_results": {"notes": ["The free electrons' plasma energy is 4.33 eV (4.7 across c and 3.6 along c). The plasmon is given for light polarised across c, where the crystal conducts best. With the transitions between bands, the lowest plasmon lies at 11.59 eV, where that polarisation's ε₁ rises through zero and ε₂, with the free electrons' part, is 0.85.", "For light polarised across c, the ε₂ of the transitions between bands is already over 1 at 0.3 eV, the lowest energy that is looked at, so no onset is given. A clear window, in which it stays under 1 just above the plasmon, is looked for only where the plasmon lies under 5 eV.", "At 633 nm, by axis, ε is −7.6 + 18i across c and 0.22 + 8.8i along c. Depending on the polarisation, it reflects 62% across c and 40% along c, a contrast of 22 points.", "The absorption of a small sphere of it in water has no strong, clear peak between 0.5 and 5 eV, but rises to 83 μm² per μm³ by 5 eV. The sphere's plasmon needs ε₁ near −3.5 and a small ε₂.", "From 1.95 eV to 2.86 eV, ε₁ is negative for one polarisation and positive for another. But to count as hyperbolic it has to be larger in size than ε₂ in both, and no such range is 0.05 eV wide. Within that stretch it comes nearest at 2.32 eV, where ε is −6.8 + 12i across c and 5.3 + 12i along c."]}, "run_times": {"this_property": ["r²SCAN single point with independent-particle optics (10 atoms, 256 k-points, 128-point k-mesh for the optics, 160 bands, k·p interpolation between the k-points): 2.2 min on 4 vCPUs (AMD EPYC)."]}}